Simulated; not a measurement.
{"series": "A molecule breaks one of a surface atom's bonds (the etchant: HF; the proton's relay: NH₃; the surface: α-quartz SiO₂(0001) with 9.7 geminal silanols per nm²; the site: 1; the bond: to *O (a back bond); the atom's bonds to the solid: 2)", "what_changes": "the atom's end groups", "about": "These values are gathered from the members' own records, and the series may have further members that aren't given here. A pair of members is compared in the methods that have both. The methods disagree on it if two put it in opposite orders, each by more than any stated margin, and it's otherwise too close to tell if one is within that margin. Signs are counted likewise. A percentage is null where the mean size is within the margin. Agreement between methods doesn't show that they're right.", "quantities": [{"quantity": "the barrier from the lowest earlier minimum on the surface to the saddle, in eV", "methods_and_checks": ["Plane-wave PAW DFT on slabs in the DFT code, with no zero-point terms. A learned potential proposed the structures, r²SCAN+rVV10 converged them, and any other method is a single point on those. Where 17 saddles from the same search were set against experiments, mostly for small molecules on silicon and metals, r²SCAN+rVV10's energy from the gas was off by 0.38 eV on average (70% of their mean size), and too low in 16. Against seven measured activation energies of eliminations from silanes, halodisilanes and germanes in the gas, r²SCAN+rVV10 with zero-point terms was off by 0.18 eV on average (8%), and missed our mark on the changes between like reactions (0.28 eV off, or about 100% of their mean size). On those molecules ωB97M-V (7%) and CCSD(T) (5%) met our marks. The highest step of one atom's removal didn't predict the measured activation energies of eight whole etches of Si and SiO₂, and missed our mark. Three of those, all by halogens or their atoms, had a stage for which no path to a stable product was found, and the other five were off by 0.8 eV on average (about 80%). RPBE has no dispersion term, so can put a state that dispersion binds, as it does a large adsorbed molecule, far too high. The methods' agreement is therefore also counted without it. A value “on a cluster” is a hybrid's on the slab, corrected to the named method on a cluster that is cut from it, and so isn't independent of that hybrid's."], "members": [{"member": "(OH)₂", "note": "Its own record lists a doubt. In its adsorbed complex a proton is shared or has passed to a base.", "r²SCAN+rVV10": 1.44, "CCSD(T) on a cluster": 1.5, "HSE06-D3(BJ)": 1.63, "rev-vdW-DF2": 1.56, "RPBE": 1.97, "ωB97M-V": 1.42}, {"member": "F(OH)", "note": "In its adsorbed complex a proton is shared or has passed to a base.", "r²SCAN+rVV10": 1.17, "CCSD(T) on a cluster": 1.2, "HSE06-D3(BJ)": 1.31, "rev-vdW-DF2": 1.32, "RPBE": 1.73, "ωB97M-V": 1.15}, {"member": "F₂", "note": "Only a later part of the step has a saddle."}], "agreement": {"margin": 0.03, "all methods but CCSD(T) on a cluster and RPBE": {"on_each_member's_sign": {"agree": 2, "disagree": 0}, "on_each_pair's_order": {"agree": 1, "disagree": 0}}, "all methods": {"on_each_member's_sign": {"agree": 2, "disagree": 0}, "on_each_pair's_order": {"agree": 1, "disagree": 0}}, "HSE06-D3(BJ) against r²SCAN+rVV10": {"on_each_member's_sign": {"agree": 2, "disagree": 0}, "on_each_pair's_order": {"agree": 1, "disagree": 0}, "mean_difference": 0.165, "mean_absolute_difference_as_percent_of_the_mean_size": 12.6, "mean_absolute_difference_in_changes_between_members_as_percent_of_their_mean_size": 18.5}, "rev-vdW-DF2 against r²SCAN+rVV10": {"on_each_member's_sign": {"agree": 2, "disagree": 0}, "on_each_pair's_order": {"agree": 1, "disagree": 0}, "mean_difference": 0.135, "mean_absolute_difference_as_percent_of_the_mean_size": 10.3, "mean_absolute_difference_in_changes_between_members_as_percent_of_their_mean_size": 11.1}, "ωB97M-V against r²SCAN+rVV10": {"on_each_member's_sign": {"agree": 2, "disagree": 0}, "on_each_pair's_order": {"agree": 1, "disagree": 0}, "mean_difference": -0.02, "mean_absolute_difference_as_percent_of_the_mean_size": 1.5, "mean_absolute_difference_in_changes_between_members_as_percent_of_their_mean_size": 0.0}, "CCSD(T) on a cluster against r²SCAN+rVV10": {"on_each_member's_sign": {"agree": 2, "disagree": 0}, "on_each_pair's_order": {"agree": 1, "disagree": 0}, "mean_difference": 0.045, "mean_absolute_difference_as_percent_of_the_mean_size": 3.4, "mean_absolute_difference_in_changes_between_members_as_percent_of_their_mean_size": 11.1}, "RPBE against r²SCAN+rVV10": {"on_each_member's_sign": {"agree": 2, "disagree": 0}, "on_each_pair's_order": {"agree": 1, "disagree": 0}, "mean_difference": 0.545, "mean_absolute_difference_as_percent_of_the_mean_size": 41.8, "mean_absolute_difference_in_changes_between_members_as_percent_of_their_mean_size": 11.1}}}, {"quantity": "the largest rise on the whole way from the reactants to the products, any desorption included, in eV", "methods_and_checks": ["Plane-wave PAW DFT on slabs in the DFT code, with no zero-point terms. A learned potential proposed the structures, r²SCAN+rVV10 converged them, and any other method is a single point on those. Where 17 saddles from the same search were set against experiments, mostly for small molecules on silicon and metals, r²SCAN+rVV10's energy from the gas was off by 0.38 eV on average (70% of their mean size), and too low in 16. Against seven measured activation energies of eliminations from silanes, halodisilanes and germanes in the gas, r²SCAN+rVV10 with zero-point terms was off by 0.18 eV on average (8%), and missed our mark on the changes between like reactions (0.28 eV off, or about 100% of their mean size). On those molecules ωB97M-V (7%) and CCSD(T) (5%) met our marks. The highest step of one atom's removal didn't predict the measured activation energies of eight whole etches of Si and SiO₂, and missed our mark. Three of those, all by halogens or their atoms, had a stage for which no path to a stable product was found, and the other five were off by 0.8 eV on average (about 80%). RPBE has no dispersion term, so can put a state that dispersion binds, as it does a large adsorbed molecule, far too high. The methods' agreement is therefore also counted without it. A value “on a cluster” is a hybrid's on the slab, corrected to the named method on a cluster that is cut from it, and so isn't independent of that hybrid's."], "members": [{"member": "(OH)₂", "note": "Its own record lists a doubt. In its adsorbed complex a proton is shared or has passed to a base. It includes the relay's own desorption. In r²SCAN+rVV10 its surface after the step lies 0.75 eV above the lowest product found, so a better way to the gas may need up to that much less.", "r²SCAN+rVV10": 1.86, "CCSD(T) on a cluster": 1.6, "HSE06-D3(BJ)": 1.92, "rev-vdW-DF2": 1.94, "RPBE": 1.97, "ωB97M-V": 1.66}, {"member": "F(OH)", "note": "In its adsorbed complex a proton is shared or has passed to a base.", "r²SCAN+rVV10": 1.17, "CCSD(T) on a cluster": 1.2, "HSE06-D3(BJ)": 1.31, "rev-vdW-DF2": 1.32, "RPBE": 1.73, "ωB97M-V": 1.15}, {"member": "F₂", "note": "Only a later part of the step has a saddle."}], "agreement": {"margin": 0.03, "all methods but CCSD(T) on a cluster and RPBE": {"on_each_member's_sign": {"agree": 2, "disagree": 0}, "on_each_pair's_order": {"agree": 1, "disagree": 0}}, "all methods": {"on_each_member's_sign": {"agree": 2, "disagree": 0}, "on_each_pair's_order": {"agree": 1, "disagree": 0}}, "HSE06-D3(BJ) against r²SCAN+rVV10": {"on_each_member's_sign": {"agree": 2, "disagree": 0}, "on_each_pair's_order": {"agree": 1, "disagree": 0}, "mean_difference": 0.1, "mean_absolute_difference_as_percent_of_the_mean_size": 6.6, "mean_absolute_difference_in_changes_between_members_as_percent_of_their_mean_size": 11.6}, "rev-vdW-DF2 against r²SCAN+rVV10": {"on_each_member's_sign": {"agree": 2, "disagree": 0}, "on_each_pair's_order": {"agree": 1, "disagree": 0}, "mean_difference": 0.115, "mean_absolute_difference_as_percent_of_the_mean_size": 7.6, "mean_absolute_difference_in_changes_between_members_as_percent_of_their_mean_size": 10.1}, "ωB97M-V against r²SCAN+rVV10": {"on_each_member's_sign": {"agree": 2, "disagree": 0}, "on_each_pair's_order": {"agree": 1, "disagree": 0}, "mean_difference": -0.11, "mean_absolute_difference_as_percent_of_the_mean_size": 7.3, "mean_absolute_difference_in_changes_between_members_as_percent_of_their_mean_size": 26.1}, "CCSD(T) on a cluster against r²SCAN+rVV10": {"on_each_member's_sign": {"agree": 2, "disagree": 0}, "on_each_pair's_order": {"agree": 1, "disagree": 0}, "mean_difference": -0.115, "mean_absolute_difference_as_percent_of_the_mean_size": 9.6, "mean_absolute_difference_in_changes_between_members_as_percent_of_their_mean_size": 42.0}, "RPBE against r²SCAN+rVV10": {"on_each_member's_sign": {"agree": 2, "disagree": 0}, "on_each_pair's_order": {"agree": 1, "disagree": 0}, "mean_difference": 0.335, "mean_absolute_difference_as_percent_of_the_mean_size": 22.1, "mean_absolute_difference_in_changes_between_members_as_percent_of_their_mean_size": 65.2}}}, {"quantity": "the saddle's energy from the gas, in eV", "methods_and_checks": ["Plane-wave PAW DFT on slabs in the DFT code, with no zero-point terms. A learned potential proposed the structures, r²SCAN+rVV10 converged them, and any other method is a single point on those. Where 17 saddles from the same search were set against experiments, mostly for small molecules on silicon and metals, r²SCAN+rVV10's energy from the gas was off by 0.38 eV on average (70% of their mean size), and too low in 16. Against seven measured activation energies of eliminations from silanes, halodisilanes and germanes in the gas, r²SCAN+rVV10 with zero-point terms was off by 0.18 eV on average (8%), and missed our mark on the changes between like reactions (0.28 eV off, or about 100% of their mean size). On those molecules ωB97M-V (7%) and CCSD(T) (5%) met our marks. The highest step of one atom's removal didn't predict the measured activation energies of eight whole etches of Si and SiO₂, and missed our mark. Three of those, all by halogens or their atoms, had a stage for which no path to a stable product was found, and the other five were off by 0.8 eV on average (about 80%). RPBE has no dispersion term, so can put a state that dispersion binds, as it does a large adsorbed molecule, far too high. The methods' agreement is therefore also counted without it. A value “on a cluster” is a hybrid's on the slab, corrected to the named method on a cluster that is cut from it, and so isn't independent of that hybrid's."], "members": [{"member": "(OH)₂", "note": "Its own record lists a doubt. In its adsorbed complex a proton is shared or has passed to a base.", "r²SCAN+rVV10": 0.01, "CCSD(T) on a cluster": 0.44, "HSE06-D3(BJ)": 0.31, "rev-vdW-DF2": 0.21, "RPBE": 1.25, "ωB97M-V": 0.27}, {"member": "F(OH)", "note": "In its adsorbed complex a proton is shared or has passed to a base.", "r²SCAN+rVV10": -0.29, "CCSD(T) on a cluster": 0.06, "HSE06-D3(BJ)": -0.04, "rev-vdW-DF2": -0.05, "RPBE": 0.86, "ωB97M-V": -0.04}, {"member": "F₂", "note": "Only a later part of the step has a saddle."}], "agreement": {"margin": 0.03, "all methods but CCSD(T) on a cluster and RPBE": {"on_each_member's_sign": {"agree": 1, "disagree": 0, "too_close_to_tell": 1}, "on_each_pair's_order": {"agree": 1, "disagree": 0}}, "all methods": {"on_each_member's_sign": {"agree": 0, "disagree": 1, "too_close_to_tell": 1}, "on_each_pair's_order": {"agree": 1, "disagree": 0}}, "HSE06-D3(BJ) against r²SCAN+rVV10": {"on_each_member's_sign": {"agree": 1, "disagree": 0, "too_close_to_tell": 1}, "on_each_pair's_order": {"agree": 1, "disagree": 0}, "mean_difference": 0.275, "mean_absolute_difference_as_percent_of_the_mean_size": 183.3, "mean_absolute_difference_in_changes_between_members_as_percent_of_their_mean_size": 16.7}, "rev-vdW-DF2 against r²SCAN+rVV10": {"on_each_member's_sign": {"agree": 1, "disagree": 0, "too_close_to_tell": 1}, "on_each_pair's_order": {"agree": 1, "disagree": 0}, "mean_difference": 0.22, "mean_absolute_difference_as_percent_of_the_mean_size": 146.7, "mean_absolute_difference_in_changes_between_members_as_percent_of_their_mean_size": 13.3}, "ωB97M-V against r²SCAN+rVV10": {"on_each_member's_sign": {"agree": 1, "disagree": 0, "too_close_to_tell": 1}, "on_each_pair's_order": {"agree": 1, "disagree": 0}, "mean_difference": 0.255, "mean_absolute_difference_as_percent_of_the_mean_size": 170.0, "mean_absolute_difference_in_changes_between_members_as_percent_of_their_mean_size": 3.3}, "CCSD(T) on a cluster against r²SCAN+rVV10": {"on_each_member's_sign": {"agree": 0, "disagree": 1, "too_close_to_tell": 1}, "on_each_pair's_order": {"agree": 1, "disagree": 0}, "mean_difference": 0.39, "mean_absolute_difference_as_percent_of_the_mean_size": 260.0, "mean_absolute_difference_in_changes_between_members_as_percent_of_their_mean_size": 26.7}, "RPBE against r²SCAN+rVV10": {"on_each_member's_sign": {"agree": 0, "disagree": 1, "too_close_to_tell": 1}, "on_each_pair's_order": {"agree": 1, "disagree": 0}, "mean_difference": 1.19, "mean_absolute_difference_as_percent_of_the_mean_size": 796.7, "mean_absolute_difference_in_changes_between_members_as_percent_of_their_mean_size": 30.0}}}, {"quantity": "the adsorption energy, in eV", "methods_and_checks": ["Plane-wave PAW DFT on slabs in the DFT code, with no zero-point terms. A learned potential proposed the structures, r²SCAN+rVV10 converged them, and any other method is a single point on those. Where 17 saddles from the same search were set against experiments, mostly for small molecules on silicon and metals, r²SCAN+rVV10's energy from the gas was off by 0.38 eV on average (70% of their mean size), and too low in 16. Against seven measured activation energies of eliminations from silanes, halodisilanes and germanes in the gas, r²SCAN+rVV10 with zero-point terms was off by 0.18 eV on average (8%), and missed our mark on the changes between like reactions (0.28 eV off, or about 100% of their mean size). On those molecules ωB97M-V (7%) and CCSD(T) (5%) met our marks. The highest step of one atom's removal didn't predict the measured activation energies of eight whole etches of Si and SiO₂, and missed our mark. Three of those, all by halogens or their atoms, had a stage for which no path to a stable product was found, and the other five were off by 0.8 eV on average (about 80%). RPBE has no dispersion term, so can put a state that dispersion binds, as it does a large adsorbed molecule, far too high. The methods' agreement is therefore also counted without it. A value “on a cluster” is a hybrid's on the slab, corrected to the named method on a cluster that is cut from it, and so isn't independent of that hybrid's."], "members": [{"member": "(OH)₂", "note": "Its own record lists a doubt. In its adsorbed complex a proton is shared or has passed to a base.", "r²SCAN+rVV10": -1.43, "CCSD(T) on a cluster": -1.07, "HSE06-D3(BJ)": -1.33, "rev-vdW-DF2": -1.35, "RPBE": -0.72, "ωB97M-V": -1.15}, {"member": "F(OH)", "note": "In its adsorbed complex a proton is shared or has passed to a base.", "r²SCAN+rVV10": -1.46, "CCSD(T) on a cluster": -1.1, "HSE06-D3(BJ)": -1.34, "rev-vdW-DF2": -1.37, "RPBE": -0.72, "ωB97M-V": -1.18}, {"member": "F₂", "note": "Its own record lists a doubt. Its path starts with one bond already parted, for which no saddle was located.", "r²SCAN+rVV10": -1.56, "CCSD(T) on a cluster": -1.28, "HSE06-D3(BJ)": -1.49, "rev-vdW-DF2": -1.53, "RPBE": -1.03, "ωB97M-V": -1.34}], "agreement": {"margin": 0.03, "all methods but CCSD(T) on a cluster and RPBE": {"on_each_member's_sign": {"agree": 3, "disagree": 0}, "on_each_pair's_order": {"agree": 2, "disagree": 0, "too_close_to_tell": 1}}, "all methods": {"on_each_member's_sign": {"agree": 3, "disagree": 0}, "on_each_pair's_order": {"agree": 2, "disagree": 0, "too_close_to_tell": 1}}, "HSE06-D3(BJ) against r²SCAN+rVV10": {"on_each_member's_sign": {"agree": 3, "disagree": 0}, "on_each_pair's_order": {"agree": 2, "disagree": 0, "too_close_to_tell": 1}, "mean_difference": 0.0967, "mean_absolute_difference_as_percent_of_the_mean_size": 6.5, "mean_absolute_difference_in_changes_between_members_as_percent_of_their_mean_size": 38.5}, "rev-vdW-DF2 against r²SCAN+rVV10": {"on_each_member's_sign": {"agree": 3, "disagree": 0}, "on_each_pair's_order": {"agree": 2, "disagree": 0, "too_close_to_tell": 1}, "mean_difference": 0.0667, "mean_absolute_difference_as_percent_of_the_mean_size": 4.5, "mean_absolute_difference_in_changes_between_members_as_percent_of_their_mean_size": 46.2}, "ωB97M-V against r²SCAN+rVV10": {"on_each_member's_sign": {"agree": 3, "disagree": 0}, "on_each_pair's_order": {"agree": 2, "disagree": 0, "too_close_to_tell": 1}, "mean_difference": 0.26, "mean_absolute_difference_as_percent_of_the_mean_size": 17.5, "mean_absolute_difference_in_changes_between_members_as_percent_of_their_mean_size": 46.2}, "CCSD(T) on a cluster against r²SCAN+rVV10": {"on_each_member's_sign": {"agree": 3, "disagree": 0}, "on_each_pair's_order": {"agree": 2, "disagree": 0, "too_close_to_tell": 1}, "mean_difference": 0.333, "mean_absolute_difference_as_percent_of_the_mean_size": 22.5, "mean_absolute_difference_in_changes_between_members_as_percent_of_their_mean_size": 61.5}, "RPBE against r²SCAN+rVV10": {"on_each_member's_sign": {"agree": 3, "disagree": 0}, "on_each_pair's_order": {"agree": 2, "disagree": 0, "too_close_to_tell": 1}, "mean_difference": 0.66, "mean_absolute_difference_as_percent_of_the_mean_size": 44.5, "mean_absolute_difference_in_changes_between_members_as_percent_of_their_mean_size": 161.5}}}, {"quantity": "the reaction energy, in eV", "methods_and_checks": ["Plane-wave PAW DFT on slabs in the DFT code, with no zero-point terms. A learned potential proposed the structures, r²SCAN+rVV10 converged them, and any other method is a single point on those. Where 17 saddles from the same search were set against experiments, mostly for small molecules on silicon and metals, r²SCAN+rVV10's energy from the gas was off by 0.38 eV on average (70% of their mean size), and too low in 16. Against seven measured activation energies of eliminations from silanes, halodisilanes and germanes in the gas, r²SCAN+rVV10 with zero-point terms was off by 0.18 eV on average (8%), and missed our mark on the changes between like reactions (0.28 eV off, or about 100% of their mean size). On those molecules ωB97M-V (7%) and CCSD(T) (5%) met our marks. The highest step of one atom's removal didn't predict the measured activation energies of eight whole etches of Si and SiO₂, and missed our mark. Three of those, all by halogens or their atoms, had a stage for which no path to a stable product was found, and the other five were off by 0.8 eV on average (about 80%). RPBE has no dispersion term, so can put a state that dispersion binds, as it does a large adsorbed molecule, far too high. The methods' agreement is therefore also counted without it. A value “on a cluster” is a hybrid's on the slab, corrected to the named method on a cluster that is cut from it, and so isn't independent of that hybrid's."], "members": [{"member": "(OH)₂", "note": "Its own record lists a doubt. In its adsorbed complex a proton is shared or has passed to a base. It's to the lowest product found, which is at another bond or site than the path. The path's own is +0.43 eV in r²SCAN+rVV10.", "r²SCAN+rVV10": -0.32, "CCSD(T) on a cluster": -0.19, "HSE06-D3(BJ)": -0.14, "rev-vdW-DF2": -0.18, "RPBE": 0.05, "ωB97M-V": -0.23}, {"member": "F(OH)", "note": "In its adsorbed complex a proton is shared or has passed to a base.", "r²SCAN+rVV10": -0.4, "CCSD(T) on a cluster": -0.29, "HSE06-D3(BJ)": -0.22, "rev-vdW-DF2": -0.25, "RPBE": -0.04, "ωB97M-V": -0.33}, {"member": "F₂", "note": "Its own record lists a doubt. It's to the lowest product found, which is at another bond or site than the path. The path's own is -0.09 eV in r²SCAN+rVV10.", "r²SCAN+rVV10": -0.45, "CCSD(T) on a cluster": -0.3, "HSE06-D3(BJ)": -0.27, "rev-vdW-DF2": -0.29, "RPBE": 0.11, "ωB97M-V": -0.37}], "agreement": {"margin": 0.03, "all methods but CCSD(T) on a cluster and RPBE": {"on_each_member's_sign": {"agree": 3, "disagree": 0}, "on_each_pair's_order": {"agree": 3, "disagree": 0}}, "all methods": {"on_each_member's_sign": {"agree": 1, "disagree": 2}, "on_each_pair's_order": {"agree": 1, "disagree": 2}}, "HSE06-D3(BJ) against r²SCAN+rVV10": {"on_each_member's_sign": {"agree": 3, "disagree": 0}, "on_each_pair's_order": {"agree": 3, "disagree": 0}, "mean_difference": 0.18, "mean_absolute_difference_as_percent_of_the_mean_size": 46.2, "mean_absolute_difference_in_changes_between_members_as_percent_of_their_mean_size": 0.0}, "rev-vdW-DF2 against r²SCAN+rVV10": {"on_each_member's_sign": {"agree": 3, "disagree": 0}, "on_each_pair's_order": {"agree": 3, "disagree": 0}, "mean_difference": 0.15, "mean_absolute_difference_as_percent_of_the_mean_size": 38.5, "mean_absolute_difference_in_changes_between_members_as_percent_of_their_mean_size": 15.4}, "ωB97M-V against r²SCAN+rVV10": {"on_each_member's_sign": {"agree": 3, "disagree": 0}, "on_each_pair's_order": {"agree": 3, "disagree": 0}, "mean_difference": 0.08, "mean_absolute_difference_as_percent_of_the_mean_size": 20.5, "mean_absolute_difference_in_changes_between_members_as_percent_of_their_mean_size": 15.4}, "CCSD(T) on a cluster against r²SCAN+rVV10": {"on_each_member's_sign": {"agree": 3, "disagree": 0}, "on_each_pair's_order": {"agree": 2, "disagree": 0, "too_close_to_tell": 1}, "mean_difference": 0.13, "mean_absolute_difference_as_percent_of_the_mean_size": 33.3, "mean_absolute_difference_in_changes_between_members_as_percent_of_their_mean_size": 30.8}, "RPBE against r²SCAN+rVV10": {"on_each_member's_sign": {"agree": 1, "disagree": 2}, "on_each_pair's_order": {"agree": 1, "disagree": 2}, "mean_difference": 0.43, "mean_absolute_difference_as_percent_of_the_mean_size": 110.3, "mean_absolute_difference_in_changes_between_members_as_percent_of_their_mean_size": 153.8}}}]}